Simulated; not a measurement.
{"formula": "ScFeRhSi2", "space_group": "I-4m2", "property": "band gap", "method": {"name": "HSE06, without phonons or spin–orbit coupling", "program": "dft", "known_error": "In our tests HSE06 closed several narrow gaps, of up to 0.3 eV, and an optical one of 0.75 eV. A zero can also be false where the real crystal has a lower symmetry."}, "notes": ["The remaining notes are on the crystal's structure and ground state.", "r²SCAN puts the magnetic metals Cr, Fe and Co too low in energy beside many of their compounds, so one that has been made can seem unstable, most of all where that element is among its competing phases.", "r²SCAN can give a metal moments that are too large, or that the real one lacks, and can choose the wrong order."], "caution": "Some of these results are doubtful; see the notes after them.", "values": {"band_gap_eV": 0.0}, "structure": {"cell": {"a": 3.93, "c": 9.568}, "sites": [["Sc", "2a", 0, 0, 0], ["Fe", "2c", 0, 0.5, 0.25], ["Rh", "2d", 0, 0.5, 0.75], ["Si", "4e", 0, 0, 0.3764]], "relaxed_in": "r²SCAN", "starting_structure": "a calculated one from the Alexandria database"}, "ground_state": {"method": "r²SCAN", "program": "dft", "energy_above_hull_meV_per_atom": 64, "band_gap_eV": 0.0, "magnetic_order": "antiferromagnetic"}, "notes_on_the_results": {"notes": ["The moments change markedly in HSE06: one on Fe is 2.28 μB, against 1.42 μB in r²SCAN.", "In a metal a hybrid usually overstates the moments of d electrons, so the larger moment needn't be the right one.", "The remaining notes are on the crystal's structure and ground state.", "In its magnetic order, a distortion strains the crystal by up to 0.2% and shifts atoms by up to 0.02 Å, which is averaged out in the structure that is given."]}, "run_times": {"this_property": ["HSE06 single point with band energies (10 atoms, 108 k-points, bands at 11 k-points, spin-polarised): 92 s on 16 vCPUs (AMD EPYC).", "HSE06 single point (10 atoms, 108 k-points, spin-polarised): 39 s on 16 vCPUs (AMD EPYC).", "Together these used 35 vCPU-minutes."]}}